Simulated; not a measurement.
{"formula": "Pb3Te2Cl2", "space_group": "C2/m", "property": "effective masses", "method": {"name": "r²SCAN+rVV10 without spin–orbit coupling or phonons, as the bare bands' conductivity masses, averaged over each edge's carriers at 300 K", "program": "The DFT code and BoltzTraP2 26.3.1"}, "notes": ["A carrier's mass is the harmonic mean over directions.", "The distance to the next band is the least at one k-point, among the states within 0.1 eV of the edge.", "Spin–orbit coupling on its heavy atoms can change the masses markedly.", "Coordinates of k are in the reciprocal axes of the conventional cell.", "The remaining notes are on the crystal's structure and ground state.", "Without spin–orbit coupling, the gap in r²SCAN+rVV10 of a compound of Pb, Bi or Po can be far wider than the real one, as it is in PbTe and Bi₂Te₃.", "With spin–orbit coupling a gap in r²SCAN+rVV10 is usually too narrow, so it needn't be nearer the real one than the gap without."], "caution": "Some of these results are doubtful; see the notes after them.", "values": {"electron_mass_mₑ": 0.27, "electron_masses_by_direction_mₑ": {"along b": 0.15, "at 6° from a": 0.27, "at 6° from the normal to the ab plane": 1.0}, "electron_density_of_states_mass_mₑ": 0.34, "effective_density_of_conduction_states_at_300_K_per_cm3": 5e+18, "conduction_bottom_at": "zone-boundary point k = (1, 0, 0)", "distance_to_the_next_conduction_band_eV": 0.43, "hole_mass_mₑ": 0.39, "hole_masses_by_direction_mₑ": {"along b": 0.18, "at 2° from a": 0.54, "at 2° from the normal to the ab plane": 5.2}, "hole_density_of_states_mass_mₑ": 0.83, "effective_density_of_valence_states_at_300_K_per_cm3": 1.9e+19, "valence_top_at": "zone-boundary point k = (1, 0, 0)", "distance_to_the_next_valence_band_eV": 0.78}, "structure": {"cell": {"a": 14.883, "b": 4.523, "c": 7.605, "beta": 106.63}, "sites": [["Pb", "2a", 0, 0, 0], ["Pb", "4i", 0.244, 0, 0.7632], ["Te", "4i", 0.3879, 0, 0.1572], ["Cl", "4i", 0.1448, 0, 0.3456]], "relaxed_in": "r²SCAN+rVV10", "starting_structure": "a calculated one from the Alexandria database"}, "ground_state": {"method": "r²SCAN+rVV10", "program": "dft", "energy_above_hull_meV_per_atom": 78, "magnetic_order": "none"}, "notes_on_the_results": {"on_the_method": {"known_error": "Spin–orbit coupling takes much of this crystal's gap, so these masses can be far off, which our tests don't cover."}}, "run_times": {"this_property": ["r²SCAN+rVV10 single point with band energies, 2 runs (7 atoms, 36 k-points): 13 s (bands at 31 k-points) and 20 s (bands at 64 k-points) on 4 vCPUs (Intel Xeon).", "r²SCAN+rVV10 single point with band energies, 4 runs (7 atoms, 36 k-points): from 5 s (bands at 259 k-points) to 23 s (bands at 257 k-points) on 16 vCPUs, summing to 46 s.", "BoltzTraP2, band interpolation and Boltzmann transport (7 atoms, 3 bands, 587 irreducible k-points): 27 s on 4 vCPUs (Intel Xeon).", "Together these used 16 vCPU-minutes."]}}